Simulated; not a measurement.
{"material": "amorphous SiO₂/largely crystalline HfO₂ with an oxide layer of Tc, at 10.9×10¹⁴ cations/cm²", "family": "thinner and thicker dipole layers between amorphous silica and largely crystalline hafnia", "design": {"dopant": "Tc", "codopant": null, "share": 50, "cations": 12}, "added_cations_1e14_per_cm2": {"Tc": 10.88}, "method": "Learned potentials made this structure. NEP89 quenched the two films, and PET-MAD relaxed them, and then, with every mass set to 25 u, melted the middle of the stack at 5000 K, held it at 3200 K for 4.5 ps, cooled it to 1400 K in 9 ps and then to 100 K, and relaxed it. r²SCAN at 500 eV (PAW, Γ point, dipole correction) then relaxed it for up to 12 steps, towards 0.12 eV/Å. Atoms tagged 0 stayed where the potentials put them, and those tagged 2 moved as one body. The undoped stacks' and crystalline oxides' values were calculated beforehand in the DFT code, with the same PAW files. A threshold shift is the vacuum step of a blank, which is the same stack with a layer of HfO₂, less this stack's. In trials with Tc alone, at eight cations a cell, no chain of bonds joined the silica to the hafnia in 8 of 11 cells. The shift of such a cell is that of two separate faces with the oxide between them, and not of a bonded gate stack. The blank's layer has as many cations as this one. What HSE06 adds to the blank is taken from a blank with eight. No cell was tested for whether bonds still join the silica to the hafnia.", "check_against_measurements": "At this dose the method failed its check. With La, Al and Y, mean shifts from the blank were 0.37 V off, where predicting no shift gives 0.29, though the three came out in the measured order. From the stack with no layer, which wasn't the check's zero, they were 0.20 V off. The measured values were interpolated or scaled from other doses, and the other elements and quantities are unchecked at this one. No measured shift was compared for Tc.", "limits": "There is no silicon channel, gate metal or fixed charge, and the layer was put at the interface by hand. The potentials have no explicit long-range electrostatics. PET-MAD's energies favour large dipoles more than r²SCAN's do, so it probably exaggerates differences between layers. The slab's free faces can set its gap. The melt's height is fixed by an assumed volume for each oxide, which the added thickness mostly repeats.", "note": "This is one small glass. Its step scatters from glass to glass by 0.6 to 1.2 V, depending on the layer, so only the mean of many is a prediction. A state's shares are as the DFT code divides it among the atoms, and another division would give other shares.", "zero_of_the_shifts": "The blank only adds HfO₂ to HfO₂, which should shift nothing, yet its vacuum step lies 0.41 ± 0.05 V from that of the stack with no layer, for an unknown cause. So the zero of these shifts is unsure by about that much, and those from the blank were mostly more negative than the measured ones.", "r2SCAN": {"vacuum_step_hafnia_less_silica_eV": -0.692, "slab_gap_eV": 1.01, "highest_filled_state_shares": {"Si": 0.0, "O": 0.95, "Hf": 0.05, "Tc": 0.0}, "lowest_empty_state_shares": {"Si": 0.0, "O": 0.46, "Hf": 0.03, "Tc": 0.51}, "threshold_shift_V": -1.151, "largest_force_left_eV_per_angstrom": 0.571, "dopants": {"Tc": {"effective_coordination_number": 3.88, "oxygen_bond_angstrom": 1.72, "share_of_its_oxygens_on_Si": 0.16, "share_of_its_oxygens_on_Hf": 0.24}}, "Si_O_Si_bridges": 44, "oxygens_on_one_Si": 8, "O_O_bonds": 0}, "structure_from_the_learned_potentials": {"cell_angstrom": [10.5, 10.5, 36.0], "elements": "Si O O O O Si O Si O O O O O O O O Si O O O O Si Si O Si Si Si Si O O O O O O O O O Si O O O Si Si O O O Si O Si Si Si Si O O Si O O O O O O O Si Si O O Si Si O Si O O Hf O O O Hf O O Hf O Hf Hf Hf O O O Hf Hf Hf O O O O O O O O O O O Hf O Hf Hf O O O Hf Hf O Hf O Hf O O O O O Hf Hf O O O O O Hf O O O O Hf Hf O Hf O O O O O O O Hf Hf O O Tc Tc O O Tc Tc Tc O O O O O O O O O O O O O O O O Tc O Tc O O O O Tc Tc Tc O O O O O Tc O O O O O O O O O O O Tc O", "tags": "111110011001101000000000011101110111111111001001100110110110101100000001212111111121211212121212122122221121111111212222212221112212211122221222111111111111111111111111111111111111111111111111111111", "positions_angstrom": [[2.569, 9.449, 11.181], [6.432, 4.641, 12.108], [10.336, 7.405, 13.743], [4.32, 2.538, 16.966], [3.932, 10.261, 10.753], [8.188, 0.898, 7.14], [1.486, 5.811, 5.491], [6.031, 3.794, 13.418], [1.855, 9.313, 12.686], [5.612, 6.841, 7.487], [10.018, 4.666, 8.75], [8.541, 3.666, 10.691], [10.258, 4.794, 13.585], [2.063, 1.444, 8.111], [8.713, 9.387, 10.693], [3.98, 1.221, 6.162], [5.26, 0.381, 6.733], [0.76, 6.857, 7.806], [5.217, 0.581, 8.333], [10.128, 4.132, 6.244], [8.543, 2.496, 7.466], [6.962, 6.324, 8.286], [1.515, 7.2, 6.4], [6.756, 0.891, 6.328], [4.861, 9.972, 9.441], [0.378, 8.565, 12.731], [9.797, 2.611, 10.857], [6.368, 0.922, 13.548], [9.312, 0.175, 6.165], [2.926, 7.849, 10.949], [8.598, 6.043, 11.965], [0.44, 7.635, 11.366], [3.102, 7.544, 6.614], [6.183, 6.372, 16.724], [4.454, 3.432, 13.394], [2.455, 1.459, 12.143], [6.25, 9.426, 10.038], [1.083, 4.304, 12.804], [1.466, 10.225, 10.263], [10.425, 1.801, 9.561], [6.893, 5.587, 9.769], [6.711, 10.296, 16.477], [1.259, 4.335, 6.204], [4.125, 8.691, 8.748], [1.698, 5.712, 9.978], [7.865, 5.227, 7.42], [2.407, 1.551, 6.48], [9.804, 9.735, 12.945], [9.37, 6.133, 13.421], [0.943, 5.465, 8.627], [9.067, 4.085, 7.499], [7.72, 9.171, 9.437], [8.602, 5.676, 17.241], [0.387, 9.993, 8.03], [8.71, 10.389, 11.97], [4.532, 7.201, 14.701], [1.448, 0.438, 5.784], [9.172, 1.41, 11.734], [6.33, 4.52, 14.826], [7.754, 7.709, 8.718], [0.54, 3.411, 11.546], [8.077, 10.421, 8.485], [7.653, 4.99, 11.096], [1.79, 6.725, 11.206], [0.643, 8.482, 5.847], [5.111, 9.277, 6.408], [0.287, 9.986, 6.406], [4.492, 8.036, 7.292], [2.027, 2.975, 5.747], [0.948, 0.635, 9.031], [1.867, 4.512, 7.707], [1.94, 5.647, 12.418], [8.474, 9.666, 28.971], [4.543, 4.742, 18.536], [4.593, 9.659, 30.457], [6.208, 4.383, 24.903], [10.03, 0.79, 26.364], [0.797, 2.565, 26.069], [8.749, 2.576, 26.859], [7.357, 2.767, 25.242], [3.461, 0.756, 24.757], [9.942, 7.95, 26.3], [0.639, 0.905, 30.068], [2.202, 9.551, 25.167], [7.359, 0.917, 28.688], [8.75, 6.188, 26.87], [0.959, 7.903, 24.941], [5.89, 0.912, 30.081], [2.267, 6.289, 25.192], [3.231, 6.15, 28.977], [3.514, 7.949, 24.964], [1.784, 9.652, 30.495], [8.776, 4.381, 24.977], [4.593, 6.154, 30.459], [3.494, 6.222, 26.886], [1.786, 6.15, 30.496], [3.472, 9.684, 26.854], [7.038, 6.166, 30.509], [1.788, 2.651, 30.495], [0.842, 9.75, 26.663], [4.643, 4.41, 28.494], [0.641, 7.903, 30.072], [4.639, 0.907, 28.496], [0.64, 4.403, 30.071], [2.593, 2.754, 24.788], [8.649, 7.659, 24.756], [4.596, 2.662, 30.45], [6.686, 2.798, 22.722], [7.514, 6.045, 25.218], [4.954, 7.961, 26.408], [1.769, 10.155, 19.701], [4.914, 0.83, 26.385], [3.409, 4.581, 25.041], [10.184, 4.259, 26.382], [9.886, 0.917, 28.484], [6.042, 6.19, 26.665], [9.89, 7.911, 28.488], [4.643, 7.902, 28.499], [9.843, 9.666, 30.442], [5.89, 4.412, 30.083], [8.476, 6.166, 28.977], [0.754, 5.949, 26.488], [7.361, 7.914, 28.691], [7.039, 2.664, 30.503], [7.036, 9.664, 30.5], [8.828, 9.694, 26.8], [4.867, 4.438, 26.441], [6.078, 1.278, 24.696], [2.112, 0.902, 28.68], [9.845, 6.16, 30.45], [0.491, 0.234, 24.46], [8.474, 2.667, 28.972], [3.229, 9.653, 28.978], [5.968, 9.645, 26.407], [5.028, 1.318, 22.974], [3.516, 2.624, 26.701], [9.888, 4.414, 28.488], [2.117, 7.901, 28.687], [7.361, 4.419, 28.693], [2.113, 4.402, 28.682], [6.048, 2.652, 26.78], [9.847, 2.662, 30.444], [5.892, 7.91, 30.086], [3.229, 2.654, 28.973], [1.974, 3.39, 13.778], [4.49, 10.47, 19.144], [0.343, 4.481, 22.565], [5.304, 3.331, 18.071], [3.903, 2.828, 23.276], [6.825, 3.764, 17.289], [4.939, 7.461, 16.304], [10.261, 1.342, 23.176], [6.738, 0.5, 19.608], [10.151, 0.888, 17.402], [6.998, 9.356, 19.394], [4.038, 7.92, 21.314], [6.56, 0.572, 15.104], [10.035, 5.906, 22.28], [8.314, 6.12, 14.653], [8.046, 10.009, 23.951], [9.044, 1.661, 24.533], [2.765, 2.185, 19.393], [1.436, 4.298, 21.328], [3.599, 7.186, 17.26], [0.486, 9.251, 15.912], [8.26, 1.174, 19.747], [2.128, 9.204, 22.896], [7.479, 8.175, 22.066], [10.097, 8.879, 18.482], [7.846, 4.873, 15.975], [5.489, 9.649, 23.208], [3.11, 0.632, 19.954], [2.368, 6.35, 23.006], [8.137, 9.506, 16.49], [3.485, 0.665, 21.669], [9.641, 3.164, 22.464], [3.235, 1.988, 13.522], [6.71, 4.425, 21.947], [6.97, 8.79, 23.531], [6.128, 0.641, 21.245], [6.12, 7.511, 24.564], [1.008, 4.504, 24.271], [5.654, 2.396, 19.523], [4.792, 0.899, 13.21], [2.494, 7.776, 21.97], [9.901, 0.414, 21.865], [5.151, 4.924, 21.611], [7.471, 5.608, 22.948], [6.902, 2.427, 13.328], [2.773, 1.14, 14.875], [1.347, 2.155, 23.089], [7.547, 4.374, 20.488], [6.568, 0.84, 17.686], [8.856, 3.614, 15.583], [5.521, 9.174, 16.556], [1.412, 7.59, 20.707], [9.888, 9.762, 17.078], [7.242, 10.409, 12.655]]}, "structure_after_r2SCAN": {"cell_angstrom": [10.5, 10.5, 36.0], "elements": "Si O O O O Si O Si O O O O O O O O Si O O O O Si Si O Si Si Si Si O O O O O O O O O Si O O O Si Si O O O Si O Si Si Si Si O O Si O O O O O O O Si Si O O Si Si O Si O O Hf O O O Hf O O Hf O Hf Hf Hf O O O Hf Hf Hf O O O O O O O O O O O Hf O Hf Hf O O O Hf Hf O Hf O Hf O O O O O Hf Hf O O O O O Hf O O O O Hf Hf O Hf O O O O O O O Hf Hf O O Tc Tc O O Tc Tc Tc O O O O O O O O O O O O O O O O Tc O Tc O O O O Tc Tc Tc O O O O O Tc O O O O O O O O O O O Tc O", "tags": "111110011001101000000000011101110111111111001001100110110110101100000001212111111121211212121212122122221121111111212222212221112212211122221222111111111111111111111111111111111111111111111111111111", "positions_angstrom": [[2.567, 9.441, 11.188], [6.464, 4.577, 12.111], [10.297, 7.39, 13.716], [4.295, 2.464, 16.66], [3.942, 10.242, 10.768], [8.188, 0.898, 7.14], [1.486, 5.811, 5.491], [5.999, 3.76, 13.416], [1.821, 9.313, 12.678], [5.612, 6.841, 7.487], [10.018, 4.666, 8.75], [8.529, 3.64, 10.649], [10.22, 4.775, 13.635], [2.063, 1.444, 8.111], [8.687, 9.382, 10.712], [3.98, 1.221, 6.162], [5.26, 0.381, 6.733], [0.76, 6.857, 7.806], [5.217, 0.581, 8.333], [10.128, 4.132, 6.244], [8.543, 2.496, 7.466], [6.962, 6.324, 8.286], [1.515, 7.2, 6.4], [6.756, 0.891, 6.328], [4.861, 9.972, 9.441], [0.347, 8.558, 12.715], [9.778, 2.591, 10.863], [6.391, 0.881, 13.697], [9.312, 0.175, 6.165], [2.919, 7.836, 10.976], [8.613, 6.002, 11.936], [0.425, 7.638, 11.344], [3.102, 7.544, 6.614], [5.726, 6.563, 16.424], [4.431, 3.386, 13.293], [2.533, 1.436, 12.121], [6.247, 9.421, 10.03], [1.044, 4.291, 12.834], [1.483, 10.225, 10.254], [10.425, 1.793, 9.572], [6.888, 5.58, 9.766], [6.547, 10.248, 16.616], [1.259, 4.335, 6.204], [4.125, 8.691, 8.748], [1.697, 5.712, 9.979], [7.865, 5.227, 7.42], [2.407, 1.551, 6.48], [9.779, 9.728, 12.948], [9.341, 6.113, 13.407], [0.943, 5.465, 8.627], [9.067, 4.085, 7.499], [7.72, 9.171, 9.437], [8.123, 6.006, 17.24], [0.387, 9.993, 8.03], [8.668, 10.382, 11.993], [4.204, 7.647, 14.406], [1.448, 0.438, 5.784], [9.133, 1.399, 11.734], [6.196, 4.556, 14.81], [7.754, 7.709, 8.718], [0.501, 3.395, 11.58], [8.077, 10.421, 8.485], [7.653, 4.961, 11.08], [1.771, 6.716, 11.214], [0.643, 8.482, 5.847], [5.111, 9.277, 6.408], [0.287, 9.986, 6.406], [4.492, 8.036, 7.292], [2.027, 2.975, 5.747], [0.948, 0.635, 9.031], [1.867, 4.512, 7.707], [1.883, 5.639, 12.432], [7.836, 9.366, 29.349], [4.029, 4.687, 18.186], [3.955, 9.359, 30.835], [5.568, 4.126, 25.276], [9.316, 0.456, 26.78], [0.072, 2.258, 26.292], [8.088, 2.267, 27.216], [6.659, 2.502, 25.606], [2.592, 0.547, 25.315], [9.374, 7.601, 26.687], [0.001, 0.604, 30.446], [1.621, 9.241, 25.571], [6.72, 0.617, 29.066], [8.121, 5.809, 27.256], [0.4, 7.612, 25.356], [5.252, 0.612, 30.46], [1.676, 5.986, 25.504], [2.593, 5.85, 29.355], [2.937, 7.655, 25.348], [1.146, 9.352, 30.874], [8.117, 4.082, 25.317], [3.955, 5.854, 30.837], [2.865, 5.906, 27.244], [1.147, 5.849, 30.874], [2.859, 9.354, 27.254], [6.4, 5.866, 30.888], [1.15, 2.351, 30.873], [0.218, 9.544, 27.013], [4.005, 4.109, 28.872], [0.003, 7.602, 30.451], [4.001, 0.607, 28.874], [0.002, 4.102, 30.45], [1.888, 2.494, 25.196], [8.196, 7.281, 25.186], [3.958, 2.361, 30.829], [5.899, 2.811, 22.832], [6.932, 5.81, 25.521], [4.341, 7.75, 26.806], [1.782, 9.55, 19.502], [4.218, 0.608, 26.715], [2.818, 4.287, 25.341], [9.472, 3.983, 26.767], [9.248, 0.616, 28.862], [5.428, 6.006, 26.933], [9.252, 7.611, 28.867], [4.005, 7.602, 28.877], [9.205, 9.366, 30.82], [5.252, 4.112, 30.462], [7.838, 5.865, 29.355], [0.146, 5.598, 26.777], [6.723, 7.614, 29.069], [6.401, 2.363, 30.882], [6.398, 9.363, 30.879], [8.171, 9.378, 27.16], [4.22, 4.21, 26.806], [5.289, 1.159, 24.886], [1.474, 0.602, 29.058], [9.206, 5.86, 30.828], [-0.389, -0.336, 24.688], [7.836, 2.366, 29.351], [2.591, 9.353, 29.356], [5.306, 9.455, 26.662], [4.438, 1.286, 23.026], [2.843, 2.428, 27.095], [9.25, 4.114, 28.866], [1.478, 7.601, 29.065], [6.723, 4.119, 29.071], [1.474, 4.102, 29.06], [5.385, 2.353, 27.137], [9.208, 2.362, 30.822], [5.254, 7.609, 30.464], [2.591, 2.354, 29.352], [1.954, 3.361, 13.785], [4.462, 10.32, 19.209], [-0.364, 4.167, 22.844], [5.007, 3.369, 17.89], [3.036, 2.424, 23.53], [6.575, 3.961, 17.302], [4.528, 7.709, 16.052], [9.556, 0.914, 23.588], [6.509, 0.646, 19.748], [9.801, 0.201, 18.265], [7.193, 9.62, 19.675], [3.219, 7.747, 21.456], [6.746, 0.466, 15.207], [9.382, 5.62, 22.538], [8.211, 6.136, 14.588], [7.171, 9.539, 23.937], [8.268, 1.308, 24.816], [2.367, 1.682, 18.945], [0.76, 3.913, 21.637], [3.13, 7.385, 16.905], [0.08, 8.919, 16.323], [7.789, 1.695, 19.957], [1.656, 9.102, 23.351], [6.212, 7.902, 22.011], [9.638, 7.981, 18.716], [7.65, 5.027, 15.969], [4.451, 9.646, 23.339], [2.876, 0.297, 19.763], [1.732, 6.231, 23.316], [7.767, 9.203, 16.842], [3.056, 0.65, 21.48], [8.918, 2.89, 22.821], [3.208, 1.951, 13.558], [6.038, 4.463, 22.158], [5.86, 8.605, 23.497], [5.735, 0.683, 21.327], [5.509, 7.36, 24.727], [0.417, 4.21, 24.483], [5.211, 2.492, 19.386], [4.782, 0.846, 13.469], [1.778, 7.69, 22.325], [9.107, 0.217, 22.151], [4.51, 5.05, 21.818], [6.834, 5.468, 23.32], [6.877, 2.402, 13.47], [2.59, 1.066, 14.827], [0.577, 1.711, 23.419], [6.944, 4.468, 20.748], [6.437, 0.835, 17.785], [8.795, 3.841, 15.833], [5.167, 9.36, 16.507], [0.49, 7.672, 21.255], [9.49, 9.199, 17.575], [7.206, 10.417, 12.69]]}, "run_times": ["melt and quench of 2 cells with the learned potential PET-MAD, 64 runs (198 atoms): 2,517 to 8,341 s each on 4 vCPUs (AMD EPYC, Intel Xeon).", "r²SCAN relaxation, 91 runs (198 atoms): 390 to 1,770 s each on 16 vCPUs (AMD EPYC, Intel Xeon).", "HSE06 single point (198 atoms): 1,706 s on 16 vCPUs (AMD EPYC).", "r²SCAN relaxation, 2 runs (198 atoms): 1,779 to 1,845 s each on 16 vCPUs (AMD EPYC, Intel Xeon)."]}